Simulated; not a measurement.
{"formula": "RbMnBr3", "space_group": "P6_3/mmc", "property": "dielectric response", "method": {"name": "r²SCAN+U+rVV10 (U = 1.7 eV on Mn) finite displacements for the vibrations and the Born charges, by forces and Berry phases, and HSE06 perturbation theory for the electronic permittivity, at 0 K, in its magnetic order and averaged over that order's domains", "program": "dft", "known_error": "In our tests of this method on magnetic insulators in which HSE06 gave a value, most of them with a U, the electronic permittivity was typically 5% from the measured one (12 crystals, whose mean errors reached 10%), and the static one typically 7% (15, many measured at room temperature, whose mean errors reached 21%)."}, "notes": ["The indices and the reflectance, at normal incidence, hold well below the gap and above the vibrations, and the polarisability is by Clausius and Mossotti's relation. A single permittivity is a mean over directions, and the single index and the reflectance follow from the mean electronic permittivity. The principal indices are listed lowest first, and the birefringence is their spread.", "Tensors have x along a and y in the plane of a and b, and a Born tensor is that of the atom at its site's listed position, with a row for each direction of the field.", "The listed frequencies are harmonic, at Γ and transverse, with each degenerate set given once. Stability away from Γ wasn't calculated.", "The remaining notes are on the crystal's structure and ground state.", "In our tests on five chlorides and bromides, the gap in r²SCAN with a U was up to 1.5 eV too narrow.", "r²SCAN+U+rVV10 can choose the wrong magnetic order, or give one to a crystal that really has none."], "caution": "Some of these results are doubtful; see the notes after them.", "structure": {"cell": {"a": 7.427, "c": 6.399}, "sites": [["Rb", "2c", "1/3", "2/3", 0.25], ["Mn", "2a", 0, 0, 0], ["Br", "6h", 0.8331, 0.6662, 0.25]], "relaxed_in": "r²SCAN+U+rVV10 (U = 1.7 eV on Mn)", "starting_structure": "a calculated one from the Materials Project"}, "values": {"static_permittivity": 9.64, "electronic_permittivity": 3.18, "ionic_permittivity": 6.46, "refractive_index": 1.78, "principal_refractive_indices": [1.767, 1.767, 1.816], "birefringence": 0.049, "reflectance_below_the_gap": 0.079, "electronic_polarisability_Å3_per_formula_unit": 15.4, "static_permittivity_tensor": [[7.91, 0, 0], [0, 7.91, 0], [0, 0, 13.1]], "electronic_permittivity_tensor": [[3.12, 0, 0], [0, 3.12, 0], [0, 0, 3.3]], "born_charges_e": [{"site": "Rb", "mean": 1.34, "tensor": [[1.37, 0, 0], [0, 1.37, 0], [0, 0, 1.28]]}, {"site": "Mn", "mean": 2.17, "tensor": [[1.9, 0, 0], [0, 1.9, 0], [0, 0, 2.71]]}, {"site": "Br", "mean": -1.17, "tensor": [[-0.75, 0, 0], [0, -1.43, 0], [0, 0, -1.33]]}], "infrared_active_frequencies_cm-1": [35, 53, 99, 141, 193], "permittivity_that_each_adds": [2.23, 2.53, 0.1, 1.05, 0.57], "other_optical_frequencies_cm-1": [14, 37, 48, 59, 73, 77, 79, 118, 129, 136, 139, 169, 230], "highest_polar_longitudinal_frequency_cm-1": 220}, "ground_state": {"method": "r²SCAN+U+rVV10", "program": "dft", "energy_above_hull_meV_per_atom": 0, "magnetic_order": "antiferromagnetic"}, "notes_on_the_results": {"notes": ["Those differ slightly, which adds to the error of any difference between the runs, and can by itself fail a check.", "Perturbation theory here doesn't take r²SCAN with spin, so the electronic permittivity is HSE06's, on the same structure. The field's k-mesh was a little too coarse. So HSE06's response is corrected by half of the change that PBEsol+U shows from that mesh to a converged one, since HSE06's electronic permittivity changed by about that share in our tests. Uncorrected, the mean electronic permittivity is 3.13.", "Of the 6.46 that the ions add to the mean permittivity, 2.53 comes from the vibration at 53 cm⁻¹ (kinetic energy 77% Rb and 20% Br), 2.23 from that at 35 cm⁻¹ (78% Rb and 18% Br) and 1.05 from that at 141 cm⁻¹ (81% Mn and 19% Br). The polar vibrations' mean frequency, weighted by what each adds and taken over inverse squares, is 48 cm⁻¹.", "The lowest optical vibration's kinetic energy is 100% Br, and the highest one's 79% Mn and 21% Br.", "The lowest frequency is too near zero to tell whether the crystal would distort, since for such a vibration a real one under 20 cm⁻¹ can't be told from an imaginary one.", "The structure's symmetry forbids piezoelectricity.", "For comparison, the crystal was relaxed again and calculated wholly in PBEsol, with a U of 3.9 eV on Mn, without dispersion forces. Its volume there is 1.1% larger. Its gap on the k-mesh is then 3.45 eV. That gives a mean electronic permittivity of 3.41 and no firm static one, with the lowest vibration at 8i cm⁻¹. That relaxation, and any run in PBEsol with phonons or Berry phases, count in this record's times, but not in its values."]}, "run_times": {"this_property": ["r²SCAN+U+rVV10 finite-difference Γ-point phonons with their ground state (20 atoms, 18 k-points, spin-polarised): 3.3 min on 16 vCPUs (Intel Xeon).", "r²SCAN+U+rVV10 single point with Berry-phase polarisation, 13 runs (20 atoms, 24 k-points, spin-polarised): 9 to 31 s each on 16 vCPUs (Intel Xeon), summing to 4.6 min.", "HSE06 single point (20 atoms, 4 k-points, spin-polarised): 20 s on 16 vCPUs (Intel Xeon).", "HSE06 DFPT permittivity and Born charges with their ground state (20 atoms, 4 k-points, spin-polarised): 10 min on 32 vCPUs (Intel Xeon).", "PBEsol+U single point (20 atoms, 18 k-points, spin-polarised): 12 s on 4 vCPUs (AMD EPYC).", "PBEsol+U single point, 2 runs (20 atoms, 64 k-points, spin-polarised): 12 to 15 s each on 16 vCPUs.", "PBEsol+U single point with band energies, 4 runs (20 atoms, 64 k-points, spin-polarised): from 15 s (bands at 11 k-points) to 32 s (bands at 49 k-points) on 16 vCPUs, summing to 90 s.", "PBEsol+U DFPT permittivity and Born charges with their ground state (20 atoms, 4 k-points, spin-polarised): 46 s on 16 vCPUs (Intel Xeon).", "PBEsol+U DFPT permittivity and Born charges with their ground state (20 atoms, 18 k-points, further k-points of its own for the field's response, spin-polarised): 51 s on 16 vCPUs (Intel Xeon).", "PBEsol+U relaxation (20 atoms, 18 k-points, spin-polarised, 5 steps): 11 s on 16 vCPUs (AMD EPYC).", "PBEsol+U DFPT Γ-point phonons, permittivity and Born charges with their ground state (20 atoms, 18 k-points, further k-points of its own for the field's response, spin-polarised): 97 s on 16 vCPUs (Intel Xeon).", "Together these used 9.1 vCPU-hours."]}}